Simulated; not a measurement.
{"formula": "Y6ReO12", "space_group": "R-3", "property": "band gap", "method": {"name": "HSE06, without phonons or spin–orbit coupling", "program": "dft", "known_error": "In our one test on a magnet of a 4d or 5d metal HSE06's gap was about 2 eV wider than the measured one, and in 44 magnetic insulators of 3d metals it missed by 0.7 eV on average."}, "notes": ["Spin–orbit coupling, which is left out, may change this gap.", "An atomic sphere holds only a third to three quarters of a 4d or 5d ion's spin.", "Coordinates of k are in the reciprocal axes of the conventional cell.", "The remaining notes are on the crystal's structure and ground state.", "The magnetic orders were compared without spin–orbit coupling, which is strong on Re, and can change which is lowest.", "r²SCAN can choose the wrong magnetic order, or give one to a crystal that really has none."], "caution": "Some of these results are doubtful; see the notes after them.", "values": {"band_gap_eV": 1.66, "gap_type": "direct", "valence_top_at": "zone-boundary point k = (0.5, 0, 0.5)", "conduction_bottom_at": "zone-boundary point k = (0.5, 0, 0.5)", "least_direct_gap_eV": 1.66, "band_gap_with_spin_orbit_eV": null, "sizes_of_the_largest_moments_within_atomic_spheres_μB": {"Re": 0.47}}, "structure": {"cell": {"a": 9.765, "c": 9.3}, "sites": [["Y", "18f", 0.0422, 0.2542, 0.6446], ["Re", "3a", 0, 0, 0], ["O", "18f", 0.0322, 0.2237, 0.4004], ["O", "18f", 0.0387, 0.1842, 0.89]], "relaxed_in": "r²SCAN", "starting_structure": "a calculated one from the Open Quantum Materials Database"}, "ground_state": {"method": "r²SCAN", "program": "dft", "energy_above_hull_meV_per_atom": 0, "band_gap_eV": 0.47, "band_gap_with_spin_orbit_eV": 0.44, "magnetic_order": "ferromagnetic", "kind_of_order_is_decided_in_this_method": false}, "notes_on_the_results": {"notes": ["Both edges belong to the majority spin.", "HSE06 can hold up moments and open a false gap in a compound of a 4d or 5d metal that is really a metal, as many ruthenates and molybdates are.", "HSE06 with spin–orbit coupling isn't set up here for magnets. The change that the coupling makes in r²SCAN would leave a gap of 1.63 eV, but what it does to this partly filled shell there needn't hold in HSE06.", "The remaining notes are on the crystal's structure and ground state.", "The magnetic order is undecided, since the lowest states are too close to rank with confidence."]}, "run_times": {"this_property": ["HSE06 single point with band energies (19 atoms, 54 k-points, bands at 2 k-points, spin-polarised): 50 s on 16 vCPUs (AMD EPYC)."]}}